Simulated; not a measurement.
{"formula": "MgCu2Zn", "space_group": "Fm-3m", "property": "plasma frequency and Fermi velocity", "method": {"name": "r²SCAN", "program": "The DFT code and BoltzTraP2 26.3.1", "known_error": "In our tests on 28 metals, its plasma frequencies missed the measured ones by 13% in the median and were mostly too high, most of all in the magnets Fe and FeSn, at 1.7 and 2.6 times the measured."}, "notes": ["BoltzTraP2 interpolated the bands from 349 irreducible k-points. The sums over the Fermi surface are at 300 K, without spin–orbit coupling. The plasma frequency is Drude's, unscreened. All electrons are taken to have one mean free path λ, which isn't calculated. Correlations that make electrons heavier are left out."], "caution": "The crystal's structure or ground state is in some doubt; see the notes after the results.", "values": {"plasma_frequency_eV": 8.99, "rms_fermi_velocity_1e5_m_per_s": 12.8, "resistivity_times_mean_free_path_1e-16_ohm_m2": 7.82}, "structure": {"cell": {"a": 6.004}, "sites": [["Mg", "4a", 0, 0, 0], ["Cu", "8c", 0.25, 0.25, 0.25], ["Zn", "4b", 0.5, 0.5, 0.5]], "relaxed_in": "r²SCAN", "starting_structure": "a calculated one from the Alexandria database"}, "ground_state": {"method": "r²SCAN", "program": "dft", "energy_above_hull_meV_per_atom": 69, "magnetic_order": "none"}, "notes_on_the_results": {"notes": ["On their own k-mesh, these sums have 0.26 states per eV and atom at the Fermi level.", "The remaining notes are on the crystal's structure and ground state.", "The crystal's relaxation moved far from the starting structure.", "The crystal's relaxation began in space group Pmmn with 8 atoms in the primitive cell, and ended within 0.03 Å of the higher symmetry of space group Fm-3m."]}, "run_times": {"this_property": ["r²SCAN single point with band energies, 3 runs (4 atoms, 9×9×9 k-mesh): from 11 s (bands at 126 k-points) to 14 s (bands at 320 k-points) on 4 vCPUs (Intel Xeon), summing to 38 s.", "BoltzTraP2, band interpolation and Boltzmann transport, 2 runs (4 atoms, 3 bands): 6 s (126 irreducible k-points) and 7 s (349 irreducible k-points) on 4 vCPUs (AMD EPYC).", "Together these used 3.4 vCPU-minutes."]}}